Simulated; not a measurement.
{"subject": "Diffusion of one Ru adatom on Rh(110)", "series": ["Adatoms on Rh(110), in which the adatom changes", "Ru adatoms on metals' fcc (110) faces, in which the substrate's metal changes"], "substrate": "The cell has Rh₈₄ and one adatom, in 10.69 × 11.34 Å at 90°, and is 23.5 Å high. It was cut from the fcc crystal (a = 3.780 Å in PBEsol), with close-packed rows along x, and its lowest 36 atoms are held. The clean slab was relaxed in each semilocal method, also from one random shake, which found nothing lower by over 0.02 eV. No other reconstruction was tried, whatever the real face does.", "method": {"PBEsol": "Plane-wave PAW in the DFT code, with a cutoff of 420 eV (the middle of a smooth one), 3 × 3 k-points centred on Γ, Gaussian smearing of 0.15 eV extrapolated to zero, and a dipole correction. Spin is collinear, with a free moment. Each site and saddle is converged to 0.03 eV/Å on DFT's own forces, and each saddle's DFT curvature along its path is negative or nearly zero, unless a doubt says otherwise. Forces had an SCF tolerance of 1e-6 eV an atom, which is looser than the default. Each energy had the default, and the program's search for lower electronic states. In a magnetic slab that search keeps the order of the slab's moments.", "r²SCAN+rVV10": "Converged in the same way at its own lattice constant (+0.2%), with a cutoff of 450 eV. Its points began at PBEsol's, and it had no search of its own for other sites or paths.", "RPBE": "Converged in the same way at its own lattice constant (+1.9%), with a cutoff of 420 eV. Its points began at PBEsol's, and it had no search of its own for other sites or paths.", "search": "The learned potential PET-MAD-S v1.6.0, corrected to this case's 25 PBEsol points, proposed the structures. From 7 unlike places it found 1 site and traced 2 paths between sites, and 2 exchanges with one surface atom, of which DFT followed the lowest if it came within about 0.6 eV of the hops. Every energy here is DFT's, but which sites a saddle joins, and the stability of each point in other directions, rest on that corrected potential.", "left_out": "The energies have no zero-point or thermal part, and no spin–orbit coupling. The cell is neutral, and the surface has no defects but those named."}, "known_errors": ["Against 87 measured barriers on flat faces, mostly of metals, r²SCAN+rVV10's median error is 26% (0.08 eV), more often too high than too low, which misses our mark of 20%. Between cases that share an adatom or a substrate and differ by over 0.1 eV, it has the right order in 169 of 186 pairs, with a mean error of 47% of the mean difference. The measurements have errors too, and those of different laboratories sometimes differ severalfold. On the 67 that all three have, the median errors are 25% in r²SCAN+rVV10, 26% in PBEsol and 19% in RPBE.", "Against 26 measured adsorption energies of metal atoms, nearly all on metals, r²SCAN+rVV10's median error is 26% (0.53 eV; always guessing the measured median gives 15%), and it binds too strongly in 21. That misses our mark of 10%.", "A harder search from other starts, begun on another potential, was made for 24 random cases of this sort. It changed none of 31 barriers by over 0.03 eV, and 2 more had a value in only one of the searches. Rearranged structures are only met by chance, and it met one over 0.1 eV below the usual search's lowest in 1 of those cases. In one its lowest site was 1.6 eV (20%) higher.", "In 15 random cases on flat metals, two more layers with a finer k-mesh and more vacuum changed barriers by a mean of 0.01 eV (2% of their mean size) and at most 0.03 eV, and adsorption energies by a mean of 0.04 eV (1% or less of their mean size) and at most 0.14 eV. In 1 case the larger cell gave no barrier. In one more the two cells' lowest sites were unlike structures, 2.8 eV apart.", "In 11 random cases on flat metals, a wider cell changed barriers by a mean of 0.01 eV (3% of their mean size) and at most 0.07 eV, and adsorption energies by a mean of 0.04 eV (1% of their mean size) and at most 0.11 eV. In one more the two cells' lowest sites were unlike structures, 1.1 eV apart."], "meanings": "An adsorption energy is from the clean slab and the free atom, and is negative where the atom binds. A barrier for hopping is the highest saddle on the lowest route that was found from the adatom's lowest site to a copy of it, less that site's energy. A structure counts as rearranged, and not as a site, if an atom of the slab has left its place, or if the adatom lies over 2 Å below where it would touch the slab from above (by covalent radii). In an exchange the adatom takes a surface atom's place, and that atom becomes the adatom. Its barrier also counts from the lowest site.", "doubts": ["Some of these results are doubtful; see the notes after them."], "energies_eV": {"barrier for hopping, in the easiest direction": {"PBEsol": 0.539, "r²SCAN+rVV10": 0.642, "RPBE": 0.505}, "barrier for hopping, in any other direction": {"PBEsol": 1.778, "r²SCAN+rVV10": 1.672, "RPBE": 1.41}, "barrier for exchange with a surface atom": {"PBEsol": 0.709, "r²SCAN+rVV10": 0.763, "RPBE": 0.644}, "adsorption energy": {"PBEsol": -6.42, "r²SCAN+rVV10": -5.54, "RPBE": -4.821}}, "agreement_between_methods": ["The barrier for hopping spans 0.137 eV among these 3 methods, or 24% of their mean size.", "The adsorption energy spans 1.599 eV among these 3 methods, or 29% of their mean size.", "Of the easiest hop and exchange, the easiest hop is lower in PBEsol, r²SCAN+rVV10 and RPBE.", "They agree on the sign of each energy that more than one of them gives."], "rates_per_second": {"about": "At 25, 100, 250 and 400 °C, for crossing one copy of that saddle from the site that its barrier counts from, by transition-state theory with no tunnelling or recrossing. Every method takes PBEsol's prefactors, which treat the adatom alone, on a held slab, as a quantum harmonic oscillator. The prefactors haven't been checked against measurements, and an error of 0.1 eV in a barrier changes a rate 49-fold at 25 °C and 5.6-fold at 400 °C.", "hopping, in the easiest direction": {"prefactor": "1.3e12, 1.3e12, 1.3e12, 1.3e12 (from vibrations of 1.9, 3.5 and 5.8 THz at the site, and 5.3 and 5.7 THz across the saddle)", "PBEsol": "9.9e2, 6.8e4, 8.3e6, 1.2e8", "r²SCAN+rVV10": "1.8e1, 2.7e3, 8.4e5, 2.0e7", "RPBE": "3.7e3, 1.9e5, 1.8e7, 2.1e8", "fastest_over_slowest": "2.1e2, 71, 21, 11"}, "hopping, in any other direction": {"prefactor": "1.5e12, 1.5e12, 1.5e12, 1.5e12 (from vibrations of 1.9, 3.5 and 5.8 THz at the site, and 4.7 and 5.7 THz across the saddle)", "PBEsol": "1.3e-18, 1.4e-12, 1.1e-5, 7.2e-2", "r²SCAN+rVV10": "8.0e-17, 3.9e-11, 1.2e-4, 4.5e-1", "RPBE": "2.2e-12, 1.3e-7, 3.8e-2, 4.1e1", "fastest_over_slowest": "1.7e6, 9.3e4, 3.5e3, 5.7e2"}, "exchange with a surface atom": {"prefactor": "1.3e12, 1.3e12, 1.3e12, 1.3e12 (assumed to be that for hopping in the easiest direction, so these rates may be tenfold off or more)", "PBEsol": "1.3e0, 3.4e2, 1.9e5, 6.4e6", "r²SCAN+rVV10": "1.6e-1, 6.4e1, 5.8e4, 2.5e6", "RPBE": "1.7e1, 2.6e3, 8.1e5, 1.9e7", "fastest_over_slowest": "1.0e2, 40, 14, 7.8"}}, "routes_in_PBEsol": {"barrier for hopping, in the easiest direction": "The route runs along the close-packed rows. On the corrected potential the route has 1 move, of 2.7 Å, and advances by (2.7, 0.0) Å.", "barrier for hopping, in any other direction": "The route runs across the close-packed rows. On the corrected potential the route has 1 move, of 3.8 Å, and advances by (0.0, 3.8) Å.", "barrier for exchange with a surface atom": "On the corrected potential the Rh atom that is pushed out ends 4.5 Å from where the adatom was, across the close-packed rows."}, "sites_and_saddles_in_PBEsol": {"lowest site": {"place": "a hollow of the trough", "nearest_neighbours_A": "1 Rh at 2.47, 4 Rh at 2.53", "height_over_the_clean_slab's_outermost_atom_A": 1.19, "most_displaced_atom_of_the_slab": "Rh, by 0.09 Å", "adatom's_Bader_charge_e": 0.1, "adatom's_Hirshfeld_moment_muB": 0.84, "cell's_moment_muB": 1.33, "change_in_the_work_function_eV": -0.09, "atoms_around_the_adatom_A": "Ru 0.00 0.00 0.00; Rh 0.00 0.00 -2.47; Rh -1.35 1.82 -1.13; Rh -1.35 -1.82 -1.13; Rh 1.35 1.82 -1.13; Rh 1.35 -1.82 -1.13; Rh -2.69 0.00 -2.40; Rh 2.70 0.00 -2.40"}, "saddle of the hop in the easiest direction": {"energy_over_the_lowest_site_eV": 0.539, "place": "a long bridge, in the trough", "nearest_neighbours_A": "2 Rh at 2.33, 2 Rh at 2.59", "height_over_the_clean_slab's_outermost_atom_A": 1.06, "most_displaced_atom_of_the_slab": "Rh, by 0.21 Å", "adatom's_Bader_charge_e": 0.13, "adatom's_Hirshfeld_moment_muB": 0.0, "change_in_the_work_function_eV": -0.12, "adatom's_rough_share_of_the_motion_along_the_path": 0.89, "atoms_around_the_adatom_A": "Ru 0.00 0.00 0.00; Rh 0.00 -2.09 -1.02; Rh 0.00 2.09 -1.02; Rh -1.33 0.00 -2.22; Rh 1.33 0.00 -2.22; Rh -2.68 -1.90 -1.03; Rh -2.68 1.90 -1.03; Rh 2.68 1.90 -1.03; Rh 2.68 -1.90 -1.03; Rh 0.00 -1.90 -3.65; Rh 0.00 1.90 -3.65"}, "saddle of the hop in another direction": {"energy_over_the_lowest_site_eV": 1.778, "place": "a short bridge, on a row", "nearest_neighbours_A": "2 Rh at 2.27", "height_over_the_clean_slab's_outermost_atom_A": 1.73, "most_displaced_atom_of_the_slab": "Rh, by 0.18 Å", "adatom's_Bader_charge_e": 0.14, "adatom's_Hirshfeld_moment_muB": 1.42, "cell's_moment_muB": 1.67, "change_in_the_work_function_eV": -0.35, "adatom's_rough_share_of_the_motion_along_the_path": 0.98, "atoms_around_the_adatom_A": "Ru 0.00 0.00 0.00; Rh 1.51 0.00 -1.70; Rh -1.51 0.00 -1.70; Rh 0.00 -1.86 -2.89; Rh 0.00 1.86 -2.89; Rh 1.33 -3.78 -1.72; Rh -1.33 -3.78 -1.72; Rh 1.33 3.78 -1.72; Rh -1.33 3.78 -1.72; Rh 2.68 -1.90 -2.93; Rh -2.68 -1.90 -2.93; Rh 2.68 1.90 -2.93; Rh -2.68 1.90 -2.93; Rh 4.05 0.00 -1.73; Rh -4.05 0.00 -1.73"}, "saddle of the exchange": {"energy_over_the_lowest_site_eV": 0.709, "nearest_neighbours_A": "1 Rh at 2.32, 1 Rh at 2.40, 1 Rh at 2.52, 1 Rh at 2.62, 1 Rh at 2.69", "height_over_the_clean_slab's_outermost_atom_A": 0.79, "most_displaced_atom_of_the_slab": "Rh, by 1.01 Å, with its neighbours 1 Ru at 2.32, 1 Rh at 2.48, 1 Rh at 2.56, 1 Rh at 2.68 Å", "adatom's_Bader_charge_e": 0.14, "adatom's_Hirshfeld_moment_muB": 0.54, "cell's_moment_muB": 0.78, "change_in_the_work_function_eV": 0.03, "adatom's_rough_share_of_the_motion_along_the_path": 0.3, "atoms_around_the_adatom_A": "Ru 0.00 0.00 0.00; Rh -0.55 -2.24 -0.23; Rh 1.00 0.51 -2.12; Rh -0.39 2.37 -0.76; Rh -1.70 0.43 -1.95; Rh 2.19 -1.36 -0.76; Rh 2.28 2.34 -0.76; Rh -3.05 -1.46 -0.77; Rh -0.39 -1.42 -3.34; Rh -3.07 2.37 -0.76; Rh 0.95 -3.30 -2.02; Rh -0.39 2.39 -3.37; Rh 3.64 0.48 -1.98"}, "end of the exchange": {"energy_over_the_lowest_site_eV": -0.4, "nearest_neighbours_A": "1 Rh at 2.46, 1 Rh at 2.56, 1 Rh at 2.57, 1 Rh at 2.58, 1 Rh at 2.59, 1 Rh at 2.60, 1 Rh at 2.65, 1 Rh at 2.68", "height_over_the_clean_slab's_outermost_atom_A": -0.02, "most_displaced_atom_of_the_slab": "Rh, by 2.50 Å, with its neighbours 1 Ru at 2.46, 1 Rh at 2.52, 1 Rh at 2.55, 1 Rh at 2.66, 1 Rh at 2.73 Å", "place": "in the place of the atom that it pushed out", "adatom's_Bader_charge_e": 0.19, "adatom's_Hirshfeld_moment_muB": 0.0, "change_in_the_work_function_eV": -0.06, "atoms_around_the_adatom_A": "Ru 0.00 0.00 0.00; Rh 1.14 -1.78 1.26; Rh -1.35 -1.83 -1.18; Rh -0.01 0.07 -2.57; Rh 1.34 -1.82 -1.25; Rh 1.32 1.92 -1.15; Rh -1.32 1.92 -1.15; Rh -2.65 0.04 0.03; Rh 2.68 0.02 0.05; Rh -2.68 0.06 -2.55; Rh -0.01 -3.71 0.06; Rh 2.68 0.06 -2.57; Rh 0.00 3.84 0.03"}}, "clean_surface": {"work_function_eV": {"PBEsol": 4.78, "r²SCAN+rVV10": 4.71, "RPBE": 4.5}, "top_layer's_d_band_centre_from_the_Fermi_level_eV": {"PBEsol": {"Rh": -1.75}}, "largest_Hirshfeld_moment_of_an_atom_muB": {"PBEsol": 0.0, "r²SCAN+rVV10": 0.97, "RPBE": 0.0}}, "free_atom": {"moment_muB": {"PBEsol": 4.0, "r²SCAN+rVV10": 4.0, "RPBE": 4.0}}, "notes_on_the_results": {"doubts": ["The methods give the adatom unlike spins at its lowest site, with 0.8 μB in PBEsol, 2.3 μB in r²SCAN+rVV10 and 1.6 μB in RPBE.", "The clean slab is magnetic in r²SCAN+rVV10 (up to 0.97 μB on an atom), but not in PBEsol and RPBE. That magnetism may be an error of the functional, which its values then carry."]}, "run_times": ["r²SCAN+rVV10 relaxation of a bulk metal in the DFT code (1 atoms): 9 s on 8 vCPUs (AMD EPYC).", "r²SCAN+rVV10 relaxation of a clean slab (84 atoms): 2,043 s on 16 vCPUs (AMD EPYC).", "PBEsol relaxation of a bulk metal in the DFT code (1 atoms): 8 s on 8 vCPUs (AMD EPYC).", "PBEsol relaxation of a clean slab, 2 runs (84 atoms): 88 to 456 s each on 16 vCPUs (AMD EPYC).", "search for sites and paths on the learned potential PET-MAD-S v1.6.0 (85 atoms): 372 s on 8 vCPUs (AMD EPYC).", "PBEsol single points that steer the search in the DFT code, 6 runs (85 atoms): 94 to 968 s each on 16 vCPUs (AMD EPYC, Intel Xeon).", "search for sites and paths on the learned potential PET-MAD-S v1.6.0, corrected to the DFT points so far, 3 runs (85 atoms): 300 to 669 s each on 8 vCPUs (AMD EPYC).", "PBEsol points that settle a minimum, and its search for lower states, in the DFT code, 2 runs (85 atoms): 499 to 552 s each on 16 vCPUs (AMD EPYC, Intel Xeon).", "PBEsol points that settle a saddle, and its search for lower states, in the DFT code, 3 runs (85 atoms): 728 to 1,755 s each on 16 vCPUs (AMD EPYC, Intel Xeon).", "PBEsol single point of a clean slab, with the search for lower states, in the DFT code (84 atoms): 378 s on 16 vCPUs (AMD EPYC).", "PBEsol states of a free atom in the DFT code (1 atoms): 14 s on 8 vCPUs (AMD EPYC).", "PBEsol single points for the adatom's vibrations in the DFT code, 3 runs (85 atoms): 268 to 677 s each on 16 vCPUs (AMD EPYC, Intel Xeon).", "r²SCAN+rVV10 single point of a clean slab, with the search for lower states, in the DFT code (84 atoms): 506 s on 16 vCPUs (AMD EPYC).", "r²SCAN+rVV10 states of a free atom in the DFT code (1 atoms): 40 s on 8 vCPUs (AMD EPYC).", "r²SCAN+rVV10 points that settle a minimum, and its search for lower states, in the DFT code (85 atoms): 1,770 s on 16 vCPUs (Intel Xeon).", "r²SCAN+rVV10 points that settle a saddle, and its search for lower states, in the DFT code, 3 runs (85 atoms): 1,264 to 1,846 s each on 16 vCPUs (AMD EPYC, Intel Xeon).", "RPBE relaxation of a bulk metal in the DFT code (1 atoms): 8 s on 8 vCPUs (AMD EPYC).", "RPBE relaxation of a clean slab, 2 runs (84 atoms): 84 to 387 s each on 16 vCPUs (AMD EPYC).", "RPBE single point of a clean slab, with the search for lower states, in the DFT code (84 atoms): 395 s on 16 vCPUs (AMD EPYC).", "RPBE states of a free atom in the DFT code (1 atoms): 16 s on 8 vCPUs (AMD EPYC).", "RPBE points that settle a minimum, and its search for lower states, in the DFT code (85 atoms): 603 s on 16 vCPUs (AMD EPYC).", "RPBE points that settle a saddle, and its search for lower states, in the DFT code, 3 runs (85 atoms): 519 to 779 s each on 16 vCPUs (AMD EPYC)."]}